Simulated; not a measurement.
{"series": "SiBrCl2* → SiCl2* + Br*, on the clean faces of conductors", "what_changes": "the face", "about": "These values are gathered from the members' own records, and the series may have further members that aren't given here. A pair of members is compared in the methods that have both. The methods disagree on it if two put it in opposite orders, each by more than any stated margin, and it's otherwise too close to tell if one is within that margin. Signs are counted likewise. A percentage is null where the mean size is within the margin. Agreement between methods doesn't show that they're right.", "quantities": [{"quantity": "the reaction's energy, in eV", "methods_and_checks": ["Plane-wave PAW DFT. rev-vdW-DF2 made the structures and vibrations, from starts that learned potentials proposed, and r²SCAN+rVV10, optB88-vdW and RPBE are single points on those structures. optB88-vdW is close kin to rev-vdW-DF2, so their agreement shows little, and RPBE has no dispersion, so it binds large fragments too weakly. A star marks what is adsorbed. Each fragment is alone in its cell on a clean face, where a film that grows is crowded and rough. Energies are electronic, with no zero-point energy unless they say so. Against 9 binding energies of H, O and small molecules on Ru, Rh and Ir, derived from measurements, the mean absolute error was 0.33 eV (29% of the mean size) in rev-vdW-DF2, 0.49 (43%) in r²SCAN+rVV10, 0.33 (29%) in optB88-vdW and 0.29 (25%) in RPBE. In rev-vdW-DF2, all of them were too strong. RPBE's error is mostly that of NH₃ and two alkanes, which it binds too weakly or not at all. In rev-vdW-DF2, 7 differences between them of over 0.2 eV (0.61 on average) were 25% off, and 100% had the right sign. So rev-vdW-DF2 missed our pass mark (0.2 eV and 25%, with differences under 50% off and 85% right in sign). Trends between faces are barely tested. No measured case had a halogen, a precursor or a large ligand, or was on Mo or a compound."], "members": [{"member": "C49-TiSi₂(021)", "rev-vdW-DF2": -0.71, "r²SCAN+rVV10": -0.77, "optB88-vdW": -0.6, "RPBE": -0.59}, {"member": "C54-TiSi₂(111)", "rev-vdW-DF2": -0.04, "r²SCAN+rVV10": -0.04, "optB88-vdW": 0.01, "RPBE": -0.03}, {"member": "C54-TiSi₂(131)", "rev-vdW-DF2": -1.1, "r²SCAN+rVV10": -1.31, "optB88-vdW": -1.09, "RPBE": -1.09}, {"member": "HfSi(210)", "rev-vdW-DF2": -0.3, "r²SCAN+rVV10": -0.27, "optB88-vdW": -0.31, "RPBE": -0.22}, {"member": "Mo₃Si(110)", "rev-vdW-DF2": 0.02, "r²SCAN+rVV10": 0.01, "optB88-vdW": 0.07, "RPBE": 0.09}, {"member": "Mo₅Si₃(110)", "rev-vdW-DF2": -0.98, "r²SCAN+rVV10": -1.03, "optB88-vdW": -0.98, "RPBE": -0.96}, {"member": "NbSi₂(10-12)", "rev-vdW-DF2": -0.4, "r²SCAN+rVV10": -0.52, "optB88-vdW": -0.39, "RPBE": -0.46}, {"member": "ScSi(010)", "rev-vdW-DF2": -1.26, "r²SCAN+rVV10": -1.29, "optB88-vdW": -1.29, "RPBE": -1.16}, {"member": "TaSi₂(10-12)", "rev-vdW-DF2": -0.28, "r²SCAN+rVV10": -0.41, "optB88-vdW": -0.27, "RPBE": -0.32}, {"member": "TiSi(210)", "rev-vdW-DF2": -0.12, "r²SCAN+rVV10": -0.05, "optB88-vdW": -0.12, "RPBE": -0.02}, {"member": "ZrSi₂(021)", "rev-vdW-DF2": -0.78, "r²SCAN+rVV10": -0.84, "optB88-vdW": -0.69, "RPBE": -0.75}, {"member": "hexagonal MoSi₂(10-11)", "note": "Br* moves an atom of the slab by 0.8 Å, so it doesn't simply lie on the face as that was cut.", "rev-vdW-DF2": -0.96, "r²SCAN+rVV10": -1.09, "optB88-vdW": -0.89, "RPBE": -0.66}, {"member": "tetragonal MoSi₂(110)", "rev-vdW-DF2": -0.11, "r²SCAN+rVV10": -0.31, "optB88-vdW": -0.13, "RPBE": -0.25}, {"member": "tetragonal MoSi₂(112)", "rev-vdW-DF2": -0.37, "r²SCAN+rVV10": -0.4, "optB88-vdW": -0.3, "RPBE": -0.19}, {"member": "tetragonal WSi₂(112)", "rev-vdW-DF2": -0.44, "r²SCAN+rVV10": -0.51, "optB88-vdW": -0.37, "RPBE": -0.25}], "agreement": {"margin": 0.05, "all methods but RPBE": {"on_each_member's_sign": {"agree": 12, "disagree": 0, "too_close_to_tell": 3}, "on_each_pair's_order": {"agree": 94, "disagree": 1, "too_close_to_tell": 10}}, "all methods": {"on_each_member's_sign": {"agree": 12, "disagree": 0, "too_close_to_tell": 3}, "on_each_pair's_order": {"agree": 89, "disagree": 5, "too_close_to_tell": 11}}, "r²SCAN+rVV10 against rev-vdW-DF2": {"on_each_member's_sign": {"agree": 12, "disagree": 0, "too_close_to_tell": 3}, "on_each_pair's_order": {"agree": 95, "disagree": 0, "too_close_to_tell": 10}, "mean_difference": -0.0667, "mean_absolute_difference_as_percent_of_the_mean_size": 15.2, "mean_absolute_difference_in_changes_between_members_as_percent_of_their_mean_size": 19.0}, "optB88-vdW against rev-vdW-DF2": {"on_each_member's_sign": {"agree": 13, "disagree": 0, "too_close_to_tell": 2}, "on_each_pair's_order": {"agree": 98, "disagree": 0, "too_close_to_tell": 7}, "mean_difference": 0.032, "mean_absolute_difference_as_percent_of_the_mean_size": 7.6, "mean_absolute_difference_in_changes_between_members_as_percent_of_their_mean_size": 10.4}, "RPBE against rev-vdW-DF2": {"on_each_member's_sign": {"agree": 12, "disagree": 0, "too_close_to_tell": 3}, "on_each_pair's_order": {"agree": 91, "disagree": 4, "too_close_to_tell": 10}, "mean_difference": 0.0647, "mean_absolute_difference_as_percent_of_the_mean_size": 18.4, "mean_absolute_difference_in_changes_between_members_as_percent_of_their_mean_size": 26.0}}}, {"quantity": "the barrier, as the rise from the reactants to the highest of them, the top and the products, in eV", "methods_and_checks": ["Plane-wave PAW DFT. rev-vdW-DF2 made the structures and vibrations, from starts that learned potentials proposed, and r²SCAN+rVV10, optB88-vdW and RPBE are single points on those structures. optB88-vdW is close kin to rev-vdW-DF2, so their agreement shows little, and RPBE has no dispersion, so it binds large fragments too weakly. A star marks what is adsorbed. Each fragment is alone in its cell on a clean face, where a film that grows is crowded and rough. Energies are electronic, with no zero-point energy unless they say so. Against 15 barriers of small molecules on Ru, Rh, Ir and NiAl, derived from measurements (three are those of functionals that match molecular beams, one of them RPBE), the mean absolute error was 0.41 eV (46% of the mean size) in rev-vdW-DF2, 0.50 (55%) in r²SCAN+rVV10, 0.35 (39%) in optB88-vdW and 0.16 (18%) in RPBE. On average rev-vdW-DF2 put the 7 from the gas 0.56 eV (77%) too low, the 5 splittings on the surface 0.29 eV (31%) too low and the 3 recombinations 0.28 eV (22%) too high. In rev-vdW-DF2, 29 differences between them of over 0.2 eV (0.87 on average) were 58% off, and 86% had the right sign. So rev-vdW-DF2 missed our pass mark (0.2 eV and 25%, with differences under 50% off and 85% right in sign). RPBE met it. Trends between faces are barely tested. No measured case had a halogen, a precursor or a large ligand, or was on Mo or a silicide."], "members": [{"member": "C49-TiSi₂(021)", "rev-vdW-DF2": 0.45, "r²SCAN+rVV10": 0.5, "optB88-vdW": 0.52, "RPBE": 0.61}, {"member": "C54-TiSi₂(111)", "rev-vdW-DF2": 0.12, "r²SCAN+rVV10": 0.13, "optB88-vdW": 0.13, "RPBE": 0.05}, {"member": "C54-TiSi₂(131)", "rev-vdW-DF2": 0.02, "r²SCAN+rVV10": 0.05, "optB88-vdW": 0.01, "RPBE": 0.04}, {"member": "HfSi(210)", "rev-vdW-DF2": 0.05, "r²SCAN+rVV10": 0.08, "optB88-vdW": 0.04, "RPBE": 0.05}, {"member": "Mo₃Si(110)", "rev-vdW-DF2": 0.19, "r²SCAN+rVV10": 0.24, "optB88-vdW": 0.23, "RPBE": 0.32}, {"member": "Mo₅Si₃(110)", "rev-vdW-DF2": 0.19, "r²SCAN+rVV10": 0.21, "optB88-vdW": 0.18, "RPBE": 0.08}, {"member": "NbSi₂(10-12)", "rev-vdW-DF2": 0.16, "r²SCAN+rVV10": 0.17, "optB88-vdW": 0.16, "RPBE": 0.17}, {"member": "ScSi(010)", "note": "The Si–Br distance is already 3.19 Å in the minimum before this saddle, which is past what counts as a bond.", "rev-vdW-DF2": 0.09, "r²SCAN+rVV10": 0.09, "optB88-vdW": 0.05, "RPBE": 0.06}, {"member": "TaSi₂(10-12)", "rev-vdW-DF2": 0.16, "r²SCAN+rVV10": 0.18, "optB88-vdW": 0.17, "RPBE": 0.18}, {"member": "TiSi(210)", "rev-vdW-DF2": 0.07, "r²SCAN+rVV10": 0.1, "optB88-vdW": 0.06, "RPBE": 0.07}, {"member": "ZrSi₂(021)", "rev-vdW-DF2": 0.28, "r²SCAN+rVV10": 0.39, "optB88-vdW": 0.36, "RPBE": 0.47}, {"member": "hexagonal MoSi₂(10-11)", "note": "Br* moves an atom of the slab by 0.8 Å, so it doesn't simply lie on the face as that was cut. The top moves an atom of the slab by 0.91 Å, so it doesn't simply lie on the face as that was cut.", "rev-vdW-DF2": 0.1, "r²SCAN+rVV10": 0.06, "optB88-vdW": 0.14, "RPBE": 0.34}, {"member": "tetragonal MoSi₂(110)", "rev-vdW-DF2": 0.05, "r²SCAN+rVV10": 0.0, "optB88-vdW": 0.0, "RPBE": 0.0}, {"member": "tetragonal MoSi₂(112)", "rev-vdW-DF2": 0.16, "r²SCAN+rVV10": 0.24, "optB88-vdW": 0.28, "RPBE": 0.54}, {"member": "tetragonal WSi₂(112)", "note": "The saddle's mode hardly changes the reacting Si–Br distance, so it's mainly another motion, such as a turn, a slide or an approach to the slab.", "rev-vdW-DF2": 0.16, "r²SCAN+rVV10": 0.18, "optB88-vdW": 0.28, "RPBE": 0.53}], "agreement": {"margin": 0.05, "all methods but RPBE": {"on_each_member's_sign": {"agree": 11, "disagree": 0, "too_close_to_tell": 4}, "on_each_pair's_order": {"agree": 63, "disagree": 0, "too_close_to_tell": 42}}, "all methods": {"on_each_member's_sign": {"agree": 10, "disagree": 0, "too_close_to_tell": 5}, "on_each_pair's_order": {"agree": 54, "disagree": 7, "too_close_to_tell": 44}}, "r²SCAN+rVV10 against rev-vdW-DF2": {"on_each_member's_sign": {"agree": 12, "disagree": 0, "too_close_to_tell": 3}, "on_each_pair's_order": {"agree": 67, "disagree": 0, "too_close_to_tell": 38}, "mean_difference": 0.0247, "mean_absolute_difference_as_percent_of_the_mean_size": 24.4, "mean_absolute_difference_in_changes_between_members_as_percent_of_their_mean_size": 39.4}, "optB88-vdW against rev-vdW-DF2": {"on_each_member's_sign": {"agree": 11, "disagree": 0, "too_close_to_tell": 4}, "on_each_pair's_order": {"agree": 65, "disagree": 0, "too_close_to_tell": 40}, "mean_difference": 0.024, "mean_absolute_difference_as_percent_of_the_mean_size": 27.6, "mean_absolute_difference_in_changes_between_members_as_percent_of_their_mean_size": 53.5}, "RPBE against rev-vdW-DF2": {"on_each_member's_sign": {"agree": 11, "disagree": 0, "too_close_to_tell": 4}, "on_each_pair's_order": {"agree": 55, "disagree": 5, "too_close_to_tell": 45}, "mean_difference": 0.084, "mean_absolute_difference_as_percent_of_the_mean_size": 79.1, "mean_absolute_difference_in_changes_between_members_as_percent_of_their_mean_size": 154.0}}}]}